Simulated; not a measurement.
{"formula": "Sr2B2O5", "space_group": "P-1", "property": "refractive index and optical absorption", "method": {"name": "r²SCAN by independent particles, moved to HSE06's gap, without excitons, local fields, phonons or spin–orbit coupling", "program": "dft", "known_error": "In our tests on 54 crystals with direct gaps over 1.2 eV, it missed the refractive index measured below the gap by 3% on average, while Abbe numbers were about a quarter too high, and absorption near the edge was often only half the measured."}, "notes": ["The remaining notes are on the crystal's structure and ground state.", "The gap in r²SCAN is typically 20 to 30% too narrow, by our tests."], "caution": "The crystal's structure or ground state is in some doubt; see the notes after the results.", "structure": {"cell": {"a": 3.87, "b": 6.471, "c": 10.507, "alpha": 106.22, "beta": 90.53, "gamma": 91.65}, "sites": [["Sr", "2i", 0.2194, 0.3324, 0.0831], ["Sr", "2i", 0.2524, 0.7647, 0.6111], ["B", "2i", 0.3284, 0.3449, 0.6708], ["B", "2i", 0.3288, 0.8753, 0.1959], ["O", "2i", 0.2185, 0.0802, 0.2209], ["O", "2i", 0.2487, 0.3305, 0.5423], ["O", "2i", 0.2721, 0.5257, 0.7701], ["O", "2i", 0.2893, 0.7223, 0.078], ["O", "2i", 0.4919, 0.1642, 0.6939]], "relaxed_in": "r²SCAN", "starting_structure": "a guess, made by putting other elements into another crystal's structure, and relaxing or resizing it with learned potentials"}, "values": {"refractive_index_at_long_wavelengths": 1.62, "electronic_permittivity": 2.63, "refractive_index_at_589_nm": 1.64, "refractive_index_at_589_nm_by_polarisation": {"at 31° from a": 1.59, "at 35° from b": 1.66, "at 40° from c": 1.66}, "birefringence_at_long_wavelengths": 0.066, "birefringence_at_589_nm": 0.069, "abbe_number": 64, "onset_of_direct_absorption_at_1_per_μm_eV": 6.32, "onset_above_band_gap_eV": 0.54, "onset_of_direct_absorption_at_10_per_μm_eV": 7.54, "direct_absorption_at_589_nm_per_μm": 0, "efficiency_of_an_ideal_solar_cell_0.5_μm_thick_by_direct_absorption_percent": 0.0}, "ground_state": {"method": "r²SCAN", "program": "dft", "energy_above_hull_meV_per_atom": 12, "magnetic_order": "none"}, "notes_on_the_results": {"notes": ["Every transition is moved up by 1.17 eV, which makes the least direct gap 5.94 eV, as in HSE06. The band gap in HSE06 is 5.77 eV, and without phonons nothing is absorbed between the two.", "The transition across r²SCAN's least direct gap, at Γ, is weak: its Kane energy 2|p|²/m is 0.22 eV, as a mean over polarisations. The first transition at that point whose mean Kane energy is 1 eV or more lies 0.56 eV higher.", "Direct absorption that is under 1 per μm, but can still matter in a thick piece, begins at the least direct gap of 5.94 eV.", "Some polarisation reaches 1 per μm at 6.09 eV, and at 6.96 eV all of them do, a spread of 0.87 eV. The first polarisation lies at 29° from c and the last at 36° from a, 62° apart.", "Up to 13 eV, the mean ε₂, smoothed by 0.1 eV, has peaks of 3.0 at 9.9 eV and 2.8 at 11.6 eV.", "The onsets share the error of HSE06's gap. In our tests on crystals other than halides to which it gave 4 to 6 eV, HSE06 missed 14 measured band gaps by 0.4 eV on average, nearly always too narrow, and 28 edges of absorption by as much, either way.", "The remaining notes are on the crystal's structure and ground state.", "Another structure of this formula, a measured one (COD 1510800) in space group P2_1/c, lies 8 meV per atom below the crystal."]}, "run_times": {"this_property": ["HSE06 single point with band energies (18 atoms, 24 k-points, bands at 4 k-points): 14 s on 16 vCPUs (AMD EPYC).", "r²SCAN single point with independent-particle optics (18 atoms, 80 k-points, 40-point k-mesh for the optics, 131 bands, k·p interpolation between the k-points): 29 s on 16 vCPUs (AMD EPYC).", "r²SCAN single point with independent-particle optics (18 atoms, 80 k-points, 1 k-point for the optics, 55 empty bands): 14 s on 16 vCPUs (AMD EPYC).", "Together these used 15 vCPU-minutes."]}}